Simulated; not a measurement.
{"formula": "CaFe2(P2O7)2", "space_group": "P-1", "property": "magnetic ground state among collinear orders", "method": {"name": "r²SCAN+U (U = 2.5 eV on Fe)", "program": "dft", "known_error": "On oxides and halides with a U in our tests, it told rightly whether a magnet has a net moment or is an antiferromagnet in 158 of 184, missed measured ordered moments by 0.3 μB on average, and gave an order to 10 of 11 that really have none. Its competing phases and elements may have used one too. Put on one zero, their energies agreed within 0.13 meV per atom in nine of ten, but about one magnetic run in fifty ended in another state."}, "notes": ["The moments are spins alone, and a site's is that within a sphere whose radius is about 0.4 of its atom's shortest bond.", "A label such as Fe1 counts that element's sites, in the structure's order.", "In our tests on oxides, the gap in r²SCAN with a U missed measured ones by 0.5 eV on average, and was about as often too wide as too narrow."], "caution": "Some of these results are doubtful; see the notes after them.", "structure": {"cell": {"a": 4.794, "b": 7.06, "c": 7.817, "alpha": 89.41, "beta": 88.05, "gamma": 72.41}, "sites": [["Ca", "1a", 0, 0, 0], ["Fe", "1b", 0, 0, 0.5], ["Fe", "1e", 0.5, 0.5, 0], ["P", "2i", 0.0408, 0.3802, 0.2452], ["P", "2i", 0.3852, 0.2189, 0.7112], ["O", "2i", 0.0912, 0.2039, 0.3612], ["O", "2i", 0.1014, 0.6604, 0.9191], ["O", "2i", 0.1842, 0.0863, 0.7224], ["O", "2i", 0.1885, 0.438, 0.6615], ["O", "2i", 0.3188, 0.4331, 0.2076], ["O", "2i", 0.385, 0.8276, 0.4295], ["O", "2i", 0.5071, 0.2289, 0.8902]], "relaxed_in": "r²SCAN+U (U = 2.5 eV on Fe)", "starting_structure": "a guess, made by putting other elements into another crystal's structure, and relaxing or resizing it with learned potentials"}, "values": {"magnetic_order": "ferrimagnetic", "kind_of_order_is_decided_in_this_method": true, "net_moment_μB_per_formula_unit": 0.0, "site_moments_μB": {"Fe1": 4.04, "Fe2": -4.02, "O1": 0.06, "O2": -0.06, "O3": 0.05, "O5": -0.08, "O6": 0.07, "O7": -0.05}, "list_of_orders": [{"order": "the ground state's order (spins opposed in none of the Fe1–Fe1 pairs at 4.79 Å, all of the Fe1–Fe2 pairs at 5.29 Å, all at 5.36 Å and none of the Fe1–Fe1 pairs at 7.06 Å)", "energy_meV_per_magnetic_atom": -13.4}, {"order": "spins opposed in all of the Fe1–Fe1 pairs at 4.79 Å, none of the Fe1–Fe2 pairs at 5.29 Å, none at 5.36 Å and all of the Fe1–Fe1 pairs at 7.06 Å", "energy_meV_per_magnetic_atom": -11.6}, {"order": "spins opposed in none of the Fe1–Fe1 pairs at 4.79 Å, none of the Fe1–Fe2 pairs at 5.29 Å, all at 5.36 Å and all of the Fe1–Fe1 pairs at 7.06 Å", "energy_meV_per_magnetic_atom": -8.9}, {"order": "parallel spins", "energy_meV_per_magnetic_atom": 0}]}, "ground_state": {"method": "r²SCAN+U", "program": "dft", "energy_above_hull_meV_per_atom": 0}, "notes_on_the_results": {"notes": ["By their coarse meshes of k-points, the list's energies can be several meV off.", "Its opposed Fe moments are equal, as in an antiferromagnet, and it counts as ferrimagnetic only because no symmetry relates their sites. Spins are parallel out to 4.79 Å, and opposed in all of the Fe1–Fe2 pairs at 5.29 Å and in all at 5.36 Å.", "This is the lowest state found from 13 collinear starts. The list's distances and energies, per Fe, are from rougher runs with fewer k-points, on the structure relaxed from parallel spins. With the full k-points, and relaxed only where that promised a gain, this state lies 13.4 meV per Fe below parallel spins. Relaxing this order promised next to no gain, so its structure is the one to which the parallel start relaxed. The list leaves out further states, from −8.2 up."]}}